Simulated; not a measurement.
{"formula": "ErVO4", "space_group": "I4_1/amd", "property": "dielectric response", "method": {"name": "r²SCAN perturbation theory, at 0 K", "program": "our DFT code", "known_error": "In our tests against measurements, in r²SCAN, electronic permittivities under 5, in transition metals' compounds, were typically 10% off (4 crystals), and static ones under 20 were 4% off (85, mostly measured at room temperature); in oxides with 4f in the core, three electronic ones were within 7% and four static ones under 30 were 1 to 22% off."}, "notes": ["The indices and the reflectance, at normal incidence, hold well below the gap and above the vibrations, and the polarisability is by Clausius and Mossotti's relation. A single permittivity is a mean over directions, and the single index and the reflectance follow from the mean electronic permittivity. The principal indices are listed lowest first, and the birefringence is their spread.", "Tensors have x along a and y in the plane of a and b, and a Born tensor is that of the atom at its site's listed position, with a row for each direction of the field.", "The listed frequencies are harmonic, at Γ and transverse, with each degenerate set given once. Stability away from Γ wasn't calculated.", "The remaining notes are on the crystal's structure and ground state.", "Er is calculated as trivalent, with its 4f electrons held in the core, so their moment and levels are left out. Its PAW file is pslibrary's, regenerated with an added f projector that was set by agreement with VASP.", "The gap in r²SCAN is usually too narrow, but the 4f levels that are left out, above all Pr's and Tb's, can really lie inside a wide gap, and make the real one narrower still."], "structure": {"origin_choice": 2, "cell": {"a": 7.06, "c": 6.233}, "sites": [["Er", "4a", 0, 0.75, 0.125], ["V", "4b", 0, 0.25, 0.375], ["O", "16h", 0, 0.0646, 0.1996]], "relaxed_in": "r²SCAN", "starting_structure": "a measured one from the Crystallography Open Database"}, "values": {"static_permittivity": 11.1, "electronic_permittivity": 4.01, "ionic_permittivity": 7.14, "refractive_index": 2.0, "principal_refractive_indices": [1.938, 1.938, 2.125], "birefringence": 0.188, "reflectance_below_the_gap": 0.111, "electronic_polarisability_Å3_per_formula_unit": 9.28, "static_permittivity_tensor": [[9.17, 0, 0], [0, 9.17, 0], [0, 0, 15.1]], "electronic_permittivity_tensor": [[3.75, 0, 0], [0, 3.75, 0], [0, 0, 4.52]], "born_charges_e": [{"site": "Er", "mean": 4.38, "tensor": [[4.17, 0, 0], [0, 4.17, 0], [0, 0, 4.8]]}, {"site": "V", "mean": 3.83, "tensor": [[3.39, 0, 0], [0, 3.39, 0], [0, 0, 4.7]]}, {"site": "O", "mean": -2.05, "tensor": [[-0.81, 0, 0], [0, -2.97, -1.18], [0, -1.14, -2.37]]}], "infrared_active_frequencies_cm-1": [182, 201, 252, 315, 454, 799, 828], "permittivity_that_each_adds": [2.13, 2.96, 0.52, 0.0, 0.05, 0.95, 0.52], "other_optical_frequencies_cm-1": [95, 113, 121, 160, 185, 251, 266, 267, 355, 384, 396, 460, 495, 841, 856, 905, 924], "highest_polar_longitudinal_frequency_cm-1": 974}, "measured": ["Measured: highest zone-centre phonon 890 cm⁻¹ (Raman)."], "ground_state": {"method": "r²SCAN", "program": "our DFT code", "energy_above_hull_meV_per_atom": 0, "magnetic_order_without_4f_moments": "none"}, "notes_on_the_results": {"notes": ["Of the 7.14 that the ions add to the mean permittivity, 2.96 comes from the vibration at 201 cm⁻¹ (kinetic energy 49% O, 38% Er and 12% V), 2.13 from that at 182 cm⁻¹ (35% O, 34% Er and 31% V) and 0.95 from that at 799 cm⁻¹ (68% O and 32% V). The polar vibrations' mean frequency, weighted by what each adds and taken over inverse squares, is 219 cm⁻¹.", "The lowest optical vibration's kinetic energy is 100% O, and the highest one's 100% O.", "The structure's symmetry forbids piezoelectricity."]}, "run_times": {"this_property": ["Our DFT code, r²SCAN DFPT Γ-point phonons, permittivity and Born charges with their ground state (12 atoms, 4×4×4 k-mesh): 1.8 min on 16 vCPUs (AMD EPYC)."]}}